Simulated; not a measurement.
{"formula": "Ca4Au", "space_group": "Fdd2", "property": "plasma frequency and Fermi velocity", "method": {"name": "r²SCAN", "program": "The DFT code and BoltzTraP2 26.3.1", "known_error": "In our tests on 28 metals, its plasma frequencies missed the measured ones by 13% in the median and were mostly too high, most of all in the magnets Fe and FeSn, at 1.7 and 2.6 times the measured."}, "notes": ["BoltzTraP2 interpolated the bands from 1728 irreducible k-points. The sums over the Fermi surface are at 300 K, without spin–orbit coupling. The plasma frequency is Drude's, unscreened. All electrons are taken to have one mean free path λ, which isn't calculated. Correlations that make electrons heavier are left out."], "values": {"plasma_frequency_eV": 2.92, "rms_fermi_velocity_1e5_m_per_s": 4.12, "resistivity_times_mean_free_path_1e-16_ohm_m2": 25.2, "lowest_plasma_frequency_eV": 2.78, "highest_plasma_frequency_eV": 3.04, "resistivity_times_mean_free_path_along_best_axis_1e-16_ohm_m2": 23.1, "resistivity_times_mean_free_path_along_worst_axis_1e-16_ohm_m2": 27.7}, "structure": {"cell": {"a": 13.427, "b": 14.128, "c": 8.104}, "sites": [["Ca", "16b", 0.1221, 0.1661, 0], ["Ca", "16b", 0.1252, 0.1682, 0.496], ["Au", "8a", 0, 0, 0.5029]], "relaxed_in": "r²SCAN", "starting_structure": "a calculated one from the Alexandria database"}, "ground_state": {"method": "r²SCAN", "program": "dft", "energy_above_hull_meV_per_atom": 53, "magnetic_order": "none"}, "notes_on_the_results": {"notes": ["The plasma frequency is 3.04 eV along c, 2.94 along b and 2.78 along a, with a root mean square of 2.92. On their own k-mesh, these sums have 0.74 states per eV and atom at the Fermi level.", "The resistivity times λ is 23.1 × 10⁻¹⁶ Ω m² along c, 25.2 along b and 27.7 along a, with a harmonic mean of 25.2."]}, "run_times": {"this_property": ["r²SCAN single point with band energies, 9 runs (10 atoms, 5×5×5 k-mesh): from 13 s (bands at 46 k-points) to 1.7 min (bands at 1,728 k-points) on 16 vCPUs, summing to 5.8 min.", "BoltzTraP2, band interpolation and Boltzmann transport, 5 runs (10 atoms, 8 bands): from 3 s (46 irreducible k-points) to 14 s (1,728 irreducible k-points) on 4 vCPUs (AMD EPYC), summing to 29 s.", "Together these used 95 vCPU-minutes."]}}